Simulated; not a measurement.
{"formula": "La2Pd2Cu", "space_group": "C2/m", "property": "orbital make-up of the electronic states", "method": {"name": "r²SCAN, with Löwdin's projections of the states", "program": "our DFT code", "known_error": "In our tests on 61 crystals, our DFT code and VASP agreed within 0.05 eV on a centre and 1 point on a share nine times in ten, but another choice of orbitals often changes a share by 10 to 60% of itself, and typically moves a centre by 0.1 eV, or by 0.3 for an early metal's d and 0.7 for a metal's p."}, "notes": ["Our DFT code projects the states on free atoms' orbitals, made orthogonal by Löwdin's method, and our own script averages over energy, so counts and shares are approximate.", "A shell's centre is the mean energy of the middle 80% of its filled states, over all its element's atoms, and its marks are the means around their 10% and 90% points. Its count includes its share of the bonds, so a formally empty shell has one too.", "Energies are from the Fermi level, and states are counted down to −12 eV, or −17 for La 5d. A shell may have gaps between its marks, so its centre is a mean and needn't be a level. Weight in a distant band can pull a mark far out, and the centre too.", "Densities of states are of both spins, and are converged to about 5%, except beside narrow peaks and in dips. Those at the Fermi level are averaged over about 0.1 eV, so beside a steep edge they take in its tail.", "The rest of the states lies in shells that aren't named, such as most elements' outer s, or in no orbital, as between the atoms. Most metals' empty p shells aren't projected on, so their neighbours' counts and shares take in part of that weight.", "The d shell of La is wide enough to take in part of the neighbours' states, so its weight in the filled states and at the Fermi level can be too high.", "The f shell of La is empty in the free atom, so its count is mixed in from other states, and its weight in the filled states and at the Fermi level depends much on the projection."], "structure": {"cell": {"a": 11.031, "b": 4.255, "c": 11.412, "beta": 119.48}, "sites": [["La", "4i", 0.0455, 0, 0.3569], ["La", "4i", 0.1898, 0, 0.1059], ["Pd", "4i", 0.3603, 0, 0.4166], ["Pd", "4i", 0.4714, 0, 0.1144], ["Cu", "4i", 0.2751, 0, 0.6809]], "relaxed_in": "r²SCAN", "starting_structure": "a calculated one from the Alexandria database"}, "values": {"filled_shells": {"La 5d": {"electrons_per_atom": 2.1, "centre_eV": -2.24, "lower_mark_eV": -4.3, "upper_mark_eV": -0.2}, "La 4f": {"electrons_per_atom": 0.2, "centre_eV": -2.21, "lower_mark_eV": -3.9, "upper_mark_eV": -0.2}, "Pd 4d": {"electrons_per_atom": 9.3, "centre_eV": -3.23, "lower_mark_eV": -4.1, "upper_mark_eV": -2.1}, "Cu 3d": {"electrons_per_atom": 9.7, "centre_eV": -3.03, "lower_mark_eV": -4.0, "upper_mark_eV": -2.1}}, "states_at_the_fermi_level_per_eV_per_atom": 0.6, "mean_states_per_eV_per_atom_in_ranges_from_the_fermi_level": {"−1.5 to 0 eV": 0.47, "−0.3 to 0 eV": 0.68, "0 to 0.3 eV": 0.62, "0 to 1.5 eV": 1.01}, "shares_at_the_fermi_level_percent": {"La 5d": 59, "Pd 4d": 9, "La 4f": 5, "Cu 3d": 3, "the rest": 24}, "states_at_the_fermi_level_per_eV_per_atom_of_its_element": {"La 5d": 0.9, "La 4f": 0.075, "Pd 4d": 0.14, "Cu 3d": 0.08}}, "ground_state": {"method": "r²SCAN", "program": "our DFT code", "energy_above_hull_meV_per_atom": 38, "magnetic_order": "none"}, "notes_on_the_results": {"notes": ["Within 1.5 eV of the Fermi level the density of states, per eV and atom and averaged over about 0.1 eV, is highest (1.80) at +1.35 eV. Within 1.5 eV of the Fermi level it is lowest (0.30) at −1.20 eV."]}, "run_times": {"this_property": ["Our DFT code, r²SCAN single point with density of states (10 atoms, 9×9×9 k-mesh, 17×17×17 k-mesh for the density of states): 2.8 min on 16 vCPUs (AMD EPYC)."]}}